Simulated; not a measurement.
{"formula": "Sr5CaSe6", "space_group": "C2/m", "property": "Seebeck coefficient against doping and temperature", "of": {"carriers": "electrons"}, "method": {"name": "Boltzmann equation at a constant relaxation time, on HSE06's bands with spin–orbit coupling, as our own script fitted them to its levels and r²SCAN's", "program": "The DFT code and BoltzTraP2 26.3.1", "known_error": "In our only tests with gaps over 1 eV in r²SCAN, on three oxides and TiCoSb, whose gaps reach 2.2 eV, it fell short of all 14 measured coefficients, typically by a third."}, "notes": ["BoltzTraP2 interpolated the bands from 418 k-points that symmetry leaves distinct, and misses further points near the edges by about 2 meV.", "Each mass is that of one parabolic band with as many electrons and the same conductivity or Seebeck coefficient.", "The values without an axis are for grains of all orientations side by side. In so low a symmetry the axes are the conductivity's principal ones, which are found anew at each doping and temperature.", "While one sign of carrier conducts, the coefficient depends on how the relaxation time changes with energy, and not on its length. The second set of values has scattering in proportion to the density of states, which in doped crystals missed measurements by more, nearly always falling short, and sometimes had the wrong sign.", "The highest power factor is sought among the dopings of 10¹⁷ to 10²¹ per cm³ that give the coefficient the carriers' own sign, and leave the Fermi level within 0.5 eV of the gap.", "Doping only moves the Fermi level in the static crystal's bands, which is crude at 10²¹ per cm³. Phonon drag and polarons are left out, and whether the crystal can be so doped or so heated isn't calculated.", "The remaining notes are on the crystal's structure and ground state.", "The gap in r²SCAN+rVV10 is typically 20 to 30% too narrow, by our tests."], "structure": {"cell": {"a": 7.581, "b": 13.13, "c": 7.579, "beta": 109.49}, "sites": [["Sr", "2a", 0, 0, 0], ["Sr", "4g", 0, 0.3324, 0], ["Sr", "4h", 0, 0.1665, 0.5], ["Ca", "2d", 0, 0.5, 0.5], ["Se", "4i", 0.256, 0, 0.7455], ["Se", "8j", 0.2449, 0.3369, 0.7457]], "relaxed_in": "r²SCAN+rVV10", "starting_structure": "a calculated one from the Alexandria database"}, "values": {"net_doping_per_cm3": [1e+18, 1e+19, 1e+20, 1e+21], "seebeck_coefficient_microvolt_per_K": {"300 K": [-485, -290, -118, -27], "600 K": [-575, -378, -190, -53], "900 K": [-627, -429, -236, -79]}, "seebeck_coefficient_with_scattering_by_density_of_states_microvolt_per_K": {"300 K": [-435, -243, -85, -14], "600 K": [-527, -331, -148, -30], "900 K": [-579, -382, -192, -48]}, "seebeck_coefficient_by_axis_microvolt_per_K": {"best conducting": {"300 K": [-484, -289, -118, -26], "600 K": [-576, -379, -191, -57], "900 K": [-629, -432, -239, -86]}, "second": {"300 K": [-485, -290, -117, -29], "600 K": [-576, -379, -191, -50], "900 K": [-628, -430, -238, -73]}, "third": {"300 K": [-486, -290, -118, -26], "600 K": [-574, -376, -187, -52], "900 K": [-623, -425, -232, -78]}}, "conductivity_over_relaxation_time_1e18_per_ohm_m_s": {"300 K": [0.074, 0.74, 7.2, 64], "600 K": [0.072, 0.72, 7.1, 63], "900 K": [0.07, 0.7, 6.9, 62]}, "conductivity_over_relaxation_time_by_axis_1e18_per_ohm_m_s": {"best conducting": {"300 K": [0.075, 0.74, 7.3, 69], "600 K": [0.072, 0.72, 7.1, 67], "900 K": [0.071, 0.7, 7.0, 66]}, "second": {"300 K": [0.074, 0.74, 7.2, 66], "600 K": [0.072, 0.72, 7.1, 65], "900 K": [0.07, 0.7, 6.9, 62]}, "third": {"300 K": [0.073, 0.73, 7.2, 58], "600 K": [0.071, 0.71, 7.0, 58], "900 K": [0.068, 0.68, 6.7, 57]}}, "fermi_level_above_the_conduction_band_bottom_eV": {"300 K": [-0.08, -0.02, 0.08, 0.37], "600 K": [-0.22, -0.09, 0.05, 0.36], "900 K": [-0.37, -0.19, 0.01, 0.35]}, "conductivity_mass_in_electron_masses": {"300 K": [0.38, 0.38, 0.39, 0.44], "600 K": [0.39, 0.39, 0.4, 0.45], "900 K": [0.4, 0.41, 0.41, 0.46]}, "seebeck_mass_in_electron_masses": {"300 K": [0.94, 0.94, 0.95, 0.9], "600 K": [0.94, 0.94, 0.94, 0.9], "900 K": [0.94, 0.94, 0.94, 0.92]}, "highest_power_factor_over_relaxation_time_1e10_W_per_m_K2_s": {"300 K": 10, "600 K": 27, "900 K": 47}, "doping_at_that_power_factor_per_cm3": {"300 K": 8e+19, "600 K": 2e+20, "900 K": 3e+20}, "seebeck_coefficient_at_that_power_factor_microvolt_per_K": {"300 K": -134, "600 K": -140, "900 K": -143}, "gap_of_these_bands_eV": 2.9}, "ground_state": {"method": "r²SCAN+rVV10", "program": "dft", "energy_above_hull_meV_per_atom": 8, "magnetic_order": "none"}, "notes_on_the_results": {"notes": ["The bands are r²SCAN's, corrected by a fit to HSE06's own levels at 38 k-points. Near the edges the fit misses a point that is left out of it by about 3 meV, on average.", "The bands have a gap of 2.90 eV, against a gap of 2.48 eV in r²SCAN with spin–orbit coupling.", "Within 0.3 eV of their bottom, the conduction bands have minima at the zone-boundary point k = (0.5, 0.5, −0.5) (2 valleys) and at the zone-boundary point k = (0, 1, 0) (one valley). Here k is in the reciprocal axes of the conventional cell. Valleys with a barrier of under 15 meV between them count as one."]}, "run_times": {"this_property": ["r²SCAN single point, 2 runs (12 atoms): 10 s (3×3×3 k-mesh) and 26 s (5×5×5 k-mesh) on 4 vCPUs (AMD EPYC).", "r²SCAN single point with band energies (12 atoms, 3×3×3 k-mesh, bands at 77 k-points): 17 s on 16 vCPUs (AMD EPYC).", "r²SCAN single point with band energies (12 atoms, 3×3×3 k-mesh, bands at 27 k-points): 16 s on 4 vCPUs (AMD EPYC).", "r²SCAN+SOC single point with band energies, 8 runs (12 atoms, 3×3×3 k-mesh): from 14 s (bands at 8 k-points) to 60 s (bands at 70 k-points) on 16 vCPUs (AMD EPYC), summing to 5.7 min.", "Gaussian-process model of a hybrid's correction to the bands, 3 runs: 2 s each on 4 vCPUs (AMD EPYC), summing to 6 s.", "HSE06+SOC single point with band energies, 4 runs (12 atoms, 18 k-points, light settings): from 69 s (bands at 6 k-points) to 1.9 min (bands at 9 k-points) on 32 vCPUs (AMD EPYC), summing to 5.7 min.", "BoltzTraP2, band interpolation and Boltzmann transport (12 atoms, 12 bands, 418 irreducible k-points): 6 s on 4 vCPUs (AMD EPYC).", "BoltzTraP2, band interpolation and search for valleys (12 atoms, 12 bands, 418 irreducible k-points): 3 s on 4 vCPUs (AMD EPYC).", "Together these used 4.7 vCPU-hours."]}}